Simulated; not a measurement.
{"formula": "MgFePd4Ga2", "space_group": "P4/mmm", "property": "relaxed structure and formation energy", "method": {"name": "r²SCAN", "program": "dft", "known_error": "On magnetic metals in our tests, it missed measured formation enthalpies by 0.08 eV per atom and volumes by 2% on average. Its competing phases and elements may have used any of our builds. Put on one zero, their energies agreed within 0.13 meV per atom in nine of ten, but about one magnetic run in fifty ended in another state."}, "notes": ["A learned potential took the relaxation's first steps, and DFT finished it. No distortion of lower symmetry was looked for, except any that an order of spins or orbitals brings, so the crystal may be unstable against one.", "The hull is built from a list of measured and predicted phases of these elements, in the same method. Most of those were relaxed by a learned potential and then loosely by DFT, which in a few left the potential's cell as it was.", "In our tests the cohesive energies of 22 transition metals missed by 0.4 eV per atom on average, and a compound carries its elements' errors in proportion.", "The states at the Fermi level are averaged over about 0.1 eV.", "A label such as Ga1 counts that element's sites, in the structure's order.", "Our list of phases has no other structure of this formula, so none was compared.", "r²SCAN puts the magnetic metals Cr, Fe and Co too low in energy beside many of their compounds, so one that has been made can seem unstable, most of all where that element is among its competing phases. In our tests, the formation energies of CoSb, Co₂P, Zr₂Co, HfCo₂, FeGe, FeSi and Cr₃Si lay about 0.1 to 0.2 eV per atom above measured ones, but those of Pt's alloys with Cr or Fe (CrPt₃, FePt, FePt₃ and Fe₃Pt) lay about as far below.", "r²SCAN can give a metal moments that are too large, or that the real one lacks, and can choose the wrong order."], "values": {"formation_energy_eV_per_atom": -0.542, "energy_above_hull_meV_per_atom": 56, "cohesive_energy_eV_per_atom": 4.1, "band_gap_eV": 0.0, "states_at_fermi_level_per_eV_per_atom": 0.47, "unenhanced_sommerfeld_coefficient_mJ_per_K2_per_mol_of_atoms": 1.1, "density_g_per_cm3": 9.22, "volume_Å3_per_atom": 14.52, "magnetic_order": "antiferromagnetic", "kind_of_order_is_decided_in_this_method": true, "net_moment_μB_per_formula_unit": 0.0, "dimensions_of_bonding": 3, "is_polar": false, "nearest_neighbours_Å": {"Fe–Pd": 2.63, "Pd–Ga": 2.63, "Mg–Pd": 2.69}, "neighbours": {"Mg": "8 Pd at 2.69 Å and 6 Ga (2 at 3.03 and 4 at 3.10 Å)", "Fe": "8 Pd at 2.63 Å and 6 Ga (2 at 3.03 and 4 at 3.10 Å)", "Pd": "2 Fe at 2.63 Å, 4 Ga (2 at 2.63 and 2 at 2.69 Å), 2 Mg at 2.69 Å and 6 Pd (1 at 2.92, 4 at 3.10 and 1 at 3.14 Å)", "Ga1": "8 Pd at 2.63 Å, 2 Mg at 3.03 Å and 4 Fe at 3.10 Å", "Ga2": "8 Pd at 2.69 Å, 2 Fe at 3.03 Å and 4 Mg at 3.10 Å"}, "lowest_mixture_of_other_formulas": [{"formula": "Mg2Pd5Ga", "space_group": "Pbam", "share_of_atoms": 0.5, "formation_energy_eV_per_atom": -0.704, "structure_is_from": "Alexandria"}, {"formula": "PdGa", "space_group": "P2_13", "share_of_atoms": 0.375, "formation_energy_eV_per_atom": -0.656, "structure_is_from": "the Materials Project"}, {"formula": "Fe", "share_of_atoms": 0.125}], "energy_above_that_mixture_meV_per_atom": 56}, "structure": {"cell": {"a": 4.378, "c": 6.06}, "sites": [["Mg", "1a", 0, 0, 0], ["Fe", "1d", 0.5, 0.5, 0.5], ["Pd", "4i", 0, 0.5, 0.259], ["Ga", "1b", 0, 0, 0.5], ["Ga", "1c", 0.5, 0.5, 0]], "relaxed_in": "r²SCAN", "before_relaxation": {"source": "a calculated one from the Open Quantum Materials Database", "space_group": "P4/mmm", "cell": {"a": 4.355, "c": 6.229}, "sites": [["Mg", "1a", 0, 0, 0], ["Fe", "1d", 0.5, 0.5, 0.5], ["Pd", "4i", 0, 0.5, 0.2606], ["Ga", "1b", 0, 0, 0.5], ["Ga", "1c", 0.5, 0.5, 0]]}}, "notes_on_the_results": {"notes": ["The formation energy is relative to hcp Mg, ferromagnetic bcc Fe, fcc Pd (ferromagnetic in r²SCAN, unlike the real metal; the moments lower that metal by about 10 meV per Pd atom) and α-Ga."]}, "run_times": {"relaxation_and_ground_state": ["The learned potential PET-OMat, first guess at the structure, which DFT may not use (8 atoms): 9 s on 4 vCPUs (Intel Xeon).", "r²SCAN single point, 10 runs: from 10 s (8 atoms, 72 k-points, spin-polarised) to 61 s (16 atoms, 196 k-points, spin-polarised, light settings) on 4 vCPUs (Intel Xeon), summing to 6.2 min.", "r²SCAN single point, 3 runs (16 atoms, spin-polarised): from 16 s (384 k-points) to 49 s (256 k-points, light settings) on 16 vCPUs (Intel Xeon), summing to 87 s.", "r²SCAN relaxation, 2 runs (8 atoms, spin-polarised): 11 s (288 k-points, 6 steps) and 26 s (768 k-points, 7 steps) on 16 vCPUs (Intel Xeon).", "r²SCAN single point (16 atoms, 384 k-points, spin-polarised): 93 s on 16 vCPUs (Intel Xeon).", "r²SCAN single point with band energies (16 atoms, 384 k-points, bands at 121 k-points, spin-polarised): 34 s on 16 vCPUs (Intel Xeon).", "Together these used 92 vCPU-minutes."]}}